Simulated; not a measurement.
{"formula": "Cs3Br3F", "space_group": "C2/m", "property": "effective masses", "method": {"name": "r²SCAN+rVV10 without spin–orbit coupling or phonons, as the bare bands' conductivity masses, averaged over each edge's carriers at 300 K", "program": "The DFT code and BoltzTraP2 26.3.1"}, "notes": ["A carrier's mass is the harmonic mean over directions.", "The distance to the next band is the least at one k-point, among the states within 0.1 eV of the edge.", "A density-of-states mass gives the effective density of states at 300 K, and can lie under the conductivity mass where a band isn't parabolic.", "Values are capped at 50 mₑ. A heavier mass is only rough, and the interpolation's noise can make it far too light.", "Coordinates of k are in the reciprocal axes of the conventional cell.", "The remaining notes are on the crystal's structure and ground state.", "The gap of a halide in r²SCAN+rVV10 is typically 25 to 35% too narrow, by our tests."], "caution": "Some of these results are doubtful; see the notes after them.", "structure": {"cell": {"a": 9.572, "b": 14.387, "c": 8.375, "beta": 106.44}, "sites": [["Cs", "4i", 0.1524, 0, 0.3239], ["Cs", "8j", 0.2396, 0.176, 0.7484], ["Br", "4g", 0, 0.1697, 0], ["Br", "4h", 0, 0.3544, 0.5], ["Br", "4i", 0.4767, 0, 0.1316], ["F", "4i", 0.1383, 0, 0.6571]], "relaxed_in": "r²SCAN+rVV10", "starting_structure": "a calculated one from the Alexandria database"}, "values": {"electron_mass_mₑ": 22, "electron_masses_by_direction_mₑ": {"along c": 7.7, "along b": "over 50", "normal to the bc plane": "over 50"}, "electron_density_of_states_mass_mₑ": 15, "effective_density_of_conduction_states_at_300_K_per_cm3": 1.5e+21, "conduction_bottom_at": "zone-boundary point k = (0, 1, 0.5)", "distance_to_the_next_conduction_band_eV": 3.19, "hole_mass_mₑ": 4.9, "hole_masses_by_direction_mₑ": {"at 12° from c": 1.9, "at 12° from the normal to the bc plane": 18, "along b": "over 50"}, "hole_density_of_states_mass_mₑ": 6.3, "effective_density_of_valence_states_at_300_K_per_cm3": 3.9e+20, "valence_top_at": "zone-boundary point k = (0, 1, 0)", "distance_to_the_next_valence_band_eV": 0.05}, "ground_state": {"method": "r²SCAN+rVV10", "program": "dft", "energy_above_hull_meV_per_atom": 101, "magnetic_order": "none"}, "notes_on_the_results": {"notes": ["Electrons, whose edge lies at the zone-boundary point k = (0, 1, 0.5): 7.71 mₑ along c, 440 along b and 600 normal to the bc plane, with a harmonic mean of 22.5. Their density-of-states mass, with all bands and valleys, is 15.2 mₑ. At the edge's own wavevector, the next band lies 4.26 eV higher. Among the states within 0.1 eV of the edge, that vertical distance falls to about 3.19 eV.", "Holes, whose edge lies at the zone-boundary point k = (0, 1, 0): 1.87 mₑ at 12° from c, 18.3 at 12° from the normal to the bc plane and 60 along b, with a harmonic mean of 4.94. Their density-of-states mass, with all bands and valleys, is 6.26 mₑ. At the edge's own wavevector, the next band lies 0.18 eV lower. Among the states within 0.1 eV of the edge, that vertical distance falls to about 0.05 eV."], "on_the_method": {"known_error": "We have no test on bands as narrow as its electrons' and holes', whose masses depend strongly on the functional, and whose real carriers often hop as small polarons."}}, "run_times": {"this_property": ["r²SCAN+rVV10 single point with band energies, 5 runs (14 atoms, 3×3×3 k-mesh): from 9 s (bands at 33 k-points) to 54 s (bands at 320 k-points) on 16 vCPUs (Intel Xeon), summing to 2.6 min.", "r²SCAN+rVV10 single point with band energies (14 atoms, 3×3×3 k-mesh, bands at 1 k-point): 21 s on 4 vCPUs (Intel Xeon).", "BoltzTraP2, band interpolation and Boltzmann transport (14 atoms, 12 bands, 414 irreducible k-points): 4 s on 4 vCPUs (AMD EPYC).", "Together these used 43 vCPU-minutes."]}}